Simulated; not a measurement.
{"formula": "CrMoF5", "space_group": "P2_1/c", "property": "refractive index and optical absorption", "method": {"name": "r²SCAN+U by independent particles, moved to HSE06's gap, without excitons, local fields, phonons or spin–orbit coupling", "program": "dft", "known_error": "We have no test on magnets, and in our tests on 54 other crystals with direct gaps over 1.2 eV, it missed the refractive index measured below the gap by 3% on average."}, "notes": ["In a magnet one shift for all transitions is crude, and those within an ion's own shell, which colour many such crystals, are missing.", "The onsets share the error of HSE06's gap. In our tests on 44 magnetic insulators of 3d metals, HSE06 missed the measured gap, mostly an edge of absorption, by 0.7 eV on average, and was usually too wide.", "The remaining notes are on the crystal's structure and ground state.", "The gap in r²SCAN+U may be too narrow, but a U on Mo or W can also open a gap in a crystal that is really a metal.", "r²SCAN+U can choose the wrong magnetic order, or give one to a crystal that really has none."], "caution": "The crystal's structure or ground state is in some doubt; see the notes after the results.", "values": {"refractive_index_at_long_wavelengths": 1.54, "electronic_permittivity": 2.37, "refractive_index_at_589_nm": 1.56, "refractive_index_at_589_nm_by_polarisation": {"at 20° from c": 1.54, "along b": 1.56, "at 36° from a": 1.56}, "birefringence_at_long_wavelengths": 0.018, "birefringence_at_589_nm": 0.019, "abbe_number": 48, "onset_of_direct_absorption_at_1_per_μm_eV": 4.1, "onset_above_band_gap_eV": 0.13, "onset_of_direct_absorption_at_10_per_μm_eV": 5.06, "direct_absorption_at_589_nm_per_μm": 0, "efficiency_of_an_ideal_solar_cell_0.5_μm_thick_by_direct_absorption_percent": 0.0}, "structure": {"cell": {"a": 5.214, "b": 9.804, "c": 8.395, "beta": 106.19}, "sites": [["Cr", "4e", 0.1007, 0.2262, 0.3751], ["Mo", "4e", 0.4827, 0.0153, 0.8003], ["F", "4e", 0.1473, 0.6001, 0.2678], ["F", "4e", 0.1872, 0.6398, 0.6427], ["F", "4e", 0.2541, 0.1566, 0.6516], ["F", "4e", 0.353, 0.1178, 0.9892], ["F", "4e", 0.4001, 0.1011, 0.3684]], "relaxed_in": "r²SCAN+U (U = 1 eV on Cr and 2.7 eV on Mo)", "starting_structure": "a calculated one from the Alexandria database"}, "ground_state": {"method": "r²SCAN+U", "program": "dft", "energy_above_hull_meV_per_atom": 138, "magnetic_order": "antiferromagnetic"}, "notes_on_the_results": {"notes": ["Every transition is moved up by 1.65 eV, which makes the least direct gap 3.98 eV, as in HSE06. That is also its band gap, to within 0.02 eV.", "The transition across r²SCAN+U's least direct gap is forbidden or nearly so: its Kane energy 2|p|²/m is under 0.01 eV. No transition at that point up to 3.0 eV higher has a mean Kane energy of 1 eV.", "Some polarisation reaches 1 per μm at 4.05 eV, and each has done so by 4.15 eV. But they don't all reach it at once until 4.78 eV.", "Up to 11 eV, the mean ε₂, smoothed by 0.1 eV, has peaks of 0.60 at 5.1 eV and 0.94 at 6.0 eV.", "The remaining notes are on the crystal's structure and ground state.", "The lowest calculated mixture of competing phases rests on the fitted energy of Mo, with which that metal's compounds are usually off by 0.1 eV for each of its atoms, and seldom by over 0.3. Alloys and other metal-rich compounds of Mo are left out in r²SCAN+U, and one of them might lower the mixture.", "A U works against bonds between atoms of Mo or W, and favours moments in their place. In this crystal, atoms of Mo or W have moments, and their polyhedra share edges or faces. Not all such neighbours really bond. But if these do, their moments, their couplings and the gap may be false, and a form with shorter bonds may be more stable."]}, "run_times": {"this_property": ["HSE06 single point with band energies (56 atoms, 6 k-points, bands at 7 k-points, spin-polarised): 79 s on 32 vCPUs (AMD EPYC).", "r²SCAN+U single point with independent-particle optics (56 atoms, 54 k-points, 505 bands, k·p interpolation between the k-points, spin-polarised): 5.8 min on 16 vCPUs (AMD EPYC).", "r²SCAN+U single point with independent-particle optics (56 atoms, 54 k-points, 1 k-point for the optics, 160 empty bands, spin-polarised): 2.6 min on 16 vCPUs (AMD EPYC).", "Together these used 3.0 vCPU-hours."]}}